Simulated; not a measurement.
{"formula": "W3MoSe4S4", "space_group": "P3m1", "property": "relaxed structure and formation energy", "method": {"name": "r²SCAN+rVV10", "program": "our DFT code", "known_error": "On layered crystals in our tests, it missed measured formation enthalpies by 0.08 eV per atom and volumes by 1.9% on average. Its competing phases and elements may have used any of our builds. Put on one zero, their energies agreed within 0.13 meV per atom in nine of ten, but about one magnetic run in fifty ended in another state."}, "notes": ["The values with spin–orbit coupling rest on a further run, with no atom moved. All the others leave it out. In our tests on six compounds, our DFT code and VASP differed by 0.01 eV per atom on average in the coupling's effect on the formation energy.", "The hull is built from a list of measured and predicted phases of these elements, in the same method. Most of those were relaxed by a learned potential and then loosely by DFT, which in a few left the potential's cell as it was.", "In our tests the cohesive energies of 22 transition metals missed by 0.4 eV per atom on average, and a compound carries its elements' errors in proportion.", "A label such as W1 counts that element's sites, in the structure's order.", "The formation energy is relative to bcc W, bcc Mo, trigonal Se and orthorhombic S₈.", "With spin–orbit coupling a gap in r²SCAN+rVV10 is usually too narrow, so it needn't be nearer the real one than the gap without."], "caution": "Some of these results are doubtful; see the notes after them.", "values": {"formation_energy_eV_per_atom": -0.771, "energy_above_hull_meV_per_atom": 29, "cohesive_energy_eV_per_atom": 5.3, "band_gap_eV": 0.55, "gap_is_direct": false, "least_direct_gap_eV": 0.62, "density_g_per_cm3": 7.81, "volume_Å3_per_atom": 19.34, "magnetic_order": "none", "formation_energy_with_spin_orbit_eV_per_atom": -0.753, "band_gap_with_spin_orbit_eV": 0.43, "least_direct_gap_with_spin_orbit_eV": 0.43, "dimensions_of_bonding": 2, "is_polar": true, "nearest_neighbours_Å": {"Mo–S": 2.42, "W–S": 2.42, "W–Se": 2.52}, "neighbours": {"W1 and W3": "6 Se at 2.52 Å and 6 W at 3.23 Å [WSe₆ trigonal prism]", "W2": "6 S at 2.42 Å and 6 W at 3.23 Å [WS₆ trigonal prism]", "Mo": "6 S at 2.42 Å and 6 Mo at 3.23 Å [MoS₆ trigonal prism]", "Se1, Se2, Se3 and Se4": "3 W at 2.52 Å", "S1 and S2": "3 Mo at 2.42 Å", "S3 and S4": "3 W at 2.42 Å"}, "lowest_mixture_of_other_formulas": [{"formula": "WS2", "space_group": "P6_3/mmc", "share_of_atoms": 0.5, "formation_energy_eV_per_atom": -0.916, "structure_is_from": "the Materials Project"}, {"formula": "WMoSe4", "space_group": "P-6m2", "share_of_atoms": 0.5, "formation_energy_eV_per_atom": -0.685, "structure_is_from": "the Materials Project"}], "energy_above_that_mixture_meV_per_atom": 29}, "structure": {"cell": {"a": 3.234, "c": 25.621}, "sites": [["W", "1a", 0, 0, 0], ["W", "1a", 0, 0, 0.4908], ["W", "1b", "1/3", "2/3", 0.741], ["Mo", "1b", "1/3", "2/3", 0.2495], ["Se", "1a", 0, 0, 0.6751], ["Se", "1a", 0, 0, 0.807], ["Se", "1b", "1/3", "2/3", 0.0659], ["Se", "1b", "1/3", "2/3", 0.934], ["S", "1a", 0, 0, 0.1895], ["S", "1a", 0, 0, 0.3094], ["S", "1b", "1/3", "2/3", 0.4306], ["S", "1b", "1/3", "2/3", 0.551]], "relaxed_in": "r²SCAN+rVV10", "before_relaxation": {"source": "a calculated one from the Alexandria database", "space_group": "P3m1", "cell": {"a": 3.255, "c": 29.638}, "sites": [["W", "1a", 0, 0, 0], ["W", "1a", 0, 0, 0.4899], ["W", "1b", "1/3", "2/3", 0.7331], ["Mo", "1b", "1/3", "2/3", 0.2505], ["Se", "1a", 0, 0, 0.6754], ["Se", "1a", 0, 0, 0.7907], ["Se", "1b", "1/3", "2/3", 0.0576], ["Se", "1b", "1/3", "2/3", 0.9423], ["S", "1a", 0, 0, 0.1984], ["S", "1a", 0, 0, 0.3026], ["S", "1b", "1/3", "2/3", 0.4376], ["S", "1b", "1/3", "2/3", 0.5422]]}}, "notes_on_the_results": {"notes": ["DFT reaches this structure both by itself and after a learned potential has taken the relaxation's first steps. No distortion of lower symmetry was looked for, except any that an order of spins or orbitals brings, so the crystal may be unstable against one.", "With a gap as narrow as this crystal's, r²SCAN+rVV10 can put the wrong valley lowest, as it does in Ge.", "The crystal's relaxation moved far from the starting structure.", "Through their 6 Se, W1 and W3 each share edges with 6 W. Through its 6 S, W2 shares edges with 6 W. Through its 6 S, Mo shares edges with 6 Mo.", "The strongest bonds, judged by their lengths, form layers, and the shortest contact between those is S–S at 3.62 Å.", "Another structure of this formula, one from the Materials Project in space group P3m1 too but with its atoms arranged differently, lies 15 meV per atom below the crystal. That structure has a formation energy of −0.787 eV per atom and 19.3 Å³ per atom, and is listed with 12 atoms in its primitive cell. On its own mesh of k-points, that structure's gap is 0.9 eV in r²SCAN+rVV10 (a full calculation, which looks between those k-points, may find it up to 1 eV narrower, or closed).", "No moments survive from a start with parallel spins.", "The band gap is indirect, from Γ to K. The least direct gap lies at K.", "At its size, the gap in r²SCAN+rVV10 is typically 20 to 40% too narrow, by our tests, and can be under half the real one."]}, "run_times": {"relaxation_and_ground_state": ["The learned potential PET-MAD, first guess at the structure, which DFT may not use (12 atoms): 12 s on 4 vCPUs (AMD EPYC).", "Our DFT code, r²SCAN+rVV10 single point, 5 runs (12 atoms): from 17 s (49 k-points, spin-polarised) to 29 s (288 k-points) on 4 vCPUs (AMD EPYC), summing to 1.7 min.", "Our DFT code, r²SCAN+rVV10 relaxation, 3 runs (12 atoms): from 8 s (144 k-points, 2 steps) to 14 s (144 k-points, 7 steps) on 16 vCPUs (AMD EPYC), summing to 32 s.", "Our DFT code, r²SCAN+rVV10 relaxation, 2 runs (12 atoms): 15 s (49 k-points, 4 steps) and 26 s (36 k-points, 7 steps) on 4 vCPUs (AMD EPYC).", "Our DFT code, r²SCAN+rVV10 single point with band energies, 2 runs (12 atoms, 144 k-points): 10 s (bands at 41 k-points) and 20 s (bands at 122 k-points) on 16 vCPUs (AMD EPYC).", "Our DFT code, r²SCAN+rVV10+SOC single point with band energies, 2 runs (12 atoms, 64 k-points): 12 s (with a search for the band edges over many further k-points) and 14 s (bands at 9 k-points) on 16 vCPUs (AMD EPYC).", "Together these used 34 vCPU-minutes."]}}